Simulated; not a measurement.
{"formula": "Al2Am2SiO7", "space_group": "P2_1", "property": "relaxed structure and formation energy", "method": {"name": "r²SCAN", "program": "dft", "known_error": "On compounds of Pa to Cm in our tests, with or without rVV10, it missed over 50 measured formation enthalpies by 0.07 to 0.08 eV per atom and 147 volumes by 2.2% on average."}, "notes": ["DFT took every step of the relaxation. No distortion of lower symmetry was looked for, except any that an order of spins or orbitals brings, so the crystal may be unstable against one.", "The hull is built from a list of measured and predicted phases of these elements, in the same method. Most of those were relaxed by a learned potential and then loosely by DFT, which in a few left the potential's cell as it was.", "In our tests the cohesive energies of Th to Cm missed by up to 1 eV per atom.", "The density takes Am's mass number as 243.", "A label such as Al1 counts that element's sites, in the structure's order.", "Our list of phases has no other structure of this formula, so none was compared.", "Nearly all the compounds of Am from which the hull is built are copies of like elements' compounds, so a missing competing phase is likelier than usual.", "A partly filled 5f shell has several states in r²SCAN, and a calculation can end in one that is up to 0.1 eV per atom above the lowest, with another gap and another ranking of the magnetic orders. In our tests against measurement, r²SCAN bound trivalent americium too weakly, by about 0.8 eV for each Am atom, and tetravalent by 0.4. So it can make americium divalent where it really isn't.", "The moments on americium are the spins alone, without the orbital moment. In trivalent americium, the usual kind, the orbital moment cancels the spin, so americium may really have no moment.", "Americium has no stable isotope, so this crystal is radioactive.", "r²SCAN can give a metal moments that are too large, or that the real one lacks, and can choose the wrong order."], "caution": "Some of these results are doubtful; see the notes after them.", "structure": {"cell": {"a": 5.304, "b": 7.843, "c": 7.851, "beta": 90.22}, "sites": [["Al", "2a", 0.0007, 0, 0.2468], ["Al", "2a", 0.0319, 0.8571, 0.6063], ["Am", "2a", 0.4814, 0.6581, 0.4186], ["Am", "2a", 0.492, 0.3389, 0.0989], ["Si", "2a", 0.0399, 0.1425, 0.892], ["O", "2a", 0.1535, 0.0114, 0.7499], ["O", "2a", 0.1694, 0.3274, 0.8461], ["O", "2a", 0.1766, 0.0829, 0.0719], ["O", "2a", 0.1799, 0.9139, 0.4132], ["O", "2a", 0.1846, 0.6682, 0.6766], ["O", "2a", 0.2623, 0.642, 0.1027], ["O", "2a", 0.2928, 0.3539, 0.3902]], "relaxed_in": "r²SCAN", "before_relaxation": {"source": "a guess, made by putting other elements into another crystal's structure, with its cell estimated from like compounds, by learned potentials and a fit to DFT's volumes", "space_group": "P2_1", "cell": {"a": 5.317, "b": 7.896, "c": 7.912, "beta": 90.11}, "sites": [["Al", "2a", 0.0016, 0, 0.2463], ["Al", "2a", 0.0326, 0.8576, 0.606], ["Am", "2a", 0.4818, 0.6566, 0.4209], ["Am", "2a", 0.4961, 0.3351, 0.0978], ["Si", "2a", 0.0411, 0.142, 0.8908], ["O", "2a", 0.1604, 0.0126, 0.7479], ["O", "2a", 0.1715, 0.3284, 0.8473], ["O", "2a", 0.1799, 0.082, 0.071], ["O", "2a", 0.183, 0.9135, 0.4123], ["O", "2a", 0.1861, 0.6685, 0.6774], ["O", "2a", 0.2638, 0.6391, 0.1059], ["O", "2a", 0.2943, 0.3557, 0.3897]]}}, "values": {"formation_energy_eV_per_atom": -3.145, "energy_above_hull_meV_per_atom": 27, "cohesive_energy_eV_per_atom": 6.17, "band_gap_eV": 0.0, "states_at_fermi_level_per_eV_per_atom": 0.06, "unenhanced_sommerfeld_coefficient_mJ_per_K2_per_mol_of_atoms": 0.14, "density_g_per_cm3": 6.92, "volume_Å3_per_atom": 13.61, "magnetic_order": "ferromagnetic", "kind_of_order_is_decided_in_this_method": false, "net_moment_μB_per_formula_unit": 14.0, "formation_energy_with_spin_orbit_eV_per_atom": -3.112, "band_gap_with_spin_orbit_eV": 0.0, "states_at_fermi_level_with_spin_orbit_per_eV_per_atom": null, "dimensions_of_bonding": 3, "is_polar": true, "nearest_neighbours_Å": {"Si–O": 1.6, "Al–O": 1.72, "Am–O": 2.46}, "neighbours": {"Al1 and Al2": "4 O at 1.72 to 1.79 Å [AlO₄ tetrahedron, angles 102 to 118°]", "Am1": "8 O at 2.46 to 3.09 Å", "Am2": "8 O at 2.53 to 2.93 Å", "Si": "4 O (1 at 1.60, 1 at 1.63 and 2 at 1.65 Å) [SiO₄ tetrahedron, angles 104 to 115°]", "O1 and O3": "1 Si at 1.63 to 1.65 Å, 1 Al at 1.77 to 1.79 Å (Si–O–Al 122 to 137°) and 2 Am at 2.60 to 2.93 Å", "O2": "1 Si at 1.65 Å, 1 Al at 1.78 Å (Si–O–Al 123°) and 2 Am at 2.62 and 3.09 Å", "O4": "2 Al at 1.75 and 1.77 Å (120° apart) and 2 Am at 2.57 and 2.94 Å", "O5": "2 Al at 1.75 and 1.78 Å (119° apart) and 2 Am at 2.57 and 2.80 Å", "O6": "1 Si at 1.60 Å and 3 Am (1 at 2.57, 1 at 2.67 and 1 at 2.74 Å)", "O7": "1 Al at 1.72 Å and 3 Am (1 at 2.46, 1 at 2.53 and 1 at 2.60 Å)"}, "shortest_distances_of_other_pairs_Å": {"Al–Si": 3.01, "Al–Al": 3.03, "Al–Am": 3.21, "Am–Si": 3.28, "Am–Am": 3.55}, "lowest_mixture_of_other_formulas": [{"formula": "Am5Si3O13", "space_group": "P6_3/m", "share_of_atoms": 0.395, "formation_energy_eV_per_atom": -3.239, "structure_is_by_analogy": true}, {"formula": "AlAmO3", "space_group": "Pnma", "share_of_atoms": 0.296, "formation_energy_eV_per_atom": -3.312, "structure_is_by_analogy": true}, {"formula": "Al2O3", "space_group": "R-3c", "share_of_atoms": 0.269, "formation_energy_eV_per_atom": -3.308, "structure_is_from": "the Materials Project"}, {"formula": "AmSi2", "space_group": "I4_1/amd", "share_of_atoms": 0.04, "formation_energy_eV_per_atom": -0.57, "structure_is_by_analogy": true}], "energy_above_that_mixture_meV_per_atom": 27}, "notes_on_the_results": {"notes": ["The values with spin–orbit coupling rest on a further run, with no atom moved and the spins started along c. All the others leave it out. With Pa to Cm we haven't tested the coupling's effect on the formation energy against measurement, and it can differ much between functionals and between programs. The states vary steeply with energy near the Fermi level, so their average can be far from the density at that level itself.", "The states at the Fermi level are averaged over about 0.1 eV. Its bands overlap so little that this average may be what gives it most of them, so they and the Sommerfeld coefficient are only rough.", "Through its 4 O, Al1 shares corners with 2 Al (Al–O–Al 119 to 120°), 8 Am and 2 Si. Through its 4 O, Al2 shares edges with 3 Am, and corners with 2 Al (Al–O–Al 119 to 120°), 3 Am and 1 Si. Through its 8 O, Am1 shares a face with 1 Am, edges with 2 Al, 4 Am and 1 Si, and corners with 6 Al and 1 Si. Through its 8 O, Am2 shares a face with 1 Am, edges with 1 Al, 4 Am and 2 Si, and corners with 5 Al and 2 Si. Through its 4 O, Si shares edges with 3 Am, and corners with 3 Al and 3 Am.", "The formation energy is relative to fcc Al, distorted double hcp Am (antiferromagnetic in r²SCAN, unlike the real metal), diamond Si and O₂ molecules.", "The relaxed crystal is itself among the listed phases, one built by analogy with a form of Sr₂Al₂SiO₇.", "The magnetic order is undecided, since the lowest states are too close to rank with confidence.", "Any gap is under 0.05 eV, as the valence and conduction bands touch or nearly do. They are at most 0.04 eV apart. r²SCAN puts the filled 5f levels of americium too high and the empty ones too low, which can close a gap, and then makes its magnetic order unreliable. Such salts are usually insulators, so the real crystal may well have a gap.", "With spin–orbit coupling it has no gap, as the valence and conduction bands, of both spins together, overlap by at least 0.04 eV."]}, "run_times": {"relaxation_and_ground_state": ["r²SCAN single point (24 atoms, 24 k-points, spin-polarised): 3.0 min on 4 vCPUs (Intel Xeon).", "r²SCAN single point, 24 runs (spin-polarised): from 20 s (24 atoms, 90 k-points, light settings) to 3.5 min (48 atoms, 150 k-points) on 16 vCPUs, summing to 20 min.", "r²SCAN relaxation (24 atoms, 126 k-points, spin-polarised, 7 steps): 7.1 min on 16 vCPUs (Intel Xeon).", "r²SCAN single point with band energies, 3 runs (24 atoms, 300 k-points, spin-polarised): from 1.9 min (bands at 20 k-points) to 3.8 min (bands at 10 k-points) on 16 vCPUs, summing to 9.1 min.", "r²SCAN single point with density of states (24 atoms, 54 k-points, 432-point k-mesh for the density of states, spin-polarised): 54 s on 16 vCPUs (AMD EPYC).", "r²SCAN+SOC single point with density of states (24 atoms, 54 k-points, 432-point k-mesh for the density of states): 13 min on 16 vCPUs (AMD EPYC).", "r²SCAN+SOC single point with band energies (24 atoms, 54 k-points, bands at 19 k-points): 3.5 min on 16 vCPUs (AMD EPYC).", "Together these used 15 vCPU-hours."]}}